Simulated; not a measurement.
{"reaction": "AsH2Br → AsH2 + Br", "what": "Loss of Br from bromoarsine as a radical, in the gas", "about": "Each species is calculated as one uncharged molecule in vacuum, in its lowest form found, whatever its form in a real solid, liquid or vapour. Molecules are chosen to fill series, and some have never been made.", "series": ["Loss of Br from MH2Br as a radical, in the gas", "Loss of X from AsH2X as a radical, in the gas", "Loss of Br from AsBrZ2 as a radical, in the gas"], "method": {"program": "The DFT code, in Gaussian basis sets, with all electrons and scalar relativity (X2C).", "structures": "Shapes, conformers and spins were searched with the learned potential OrbMol-v2. The lowest few of each spin were then relaxed in PBE0-D3(BJ), which also gave the harmonic vibrations. That used x2c-TZVPPall on C and H, and the energies' basis on other atoms.", "energies": "Single points on those structures, each with a search for lower electronic states, in x2c-TZVPPall (quadruple zeta from K on) with added diffuse functions, and with no counterpoise correction. Open shells are unrestricted, and so is a singlet where that lowers it. Each species has the spin that is lowest in ωB97M-V, which is the main method. ωB97M(2) is a double hybrid.", "CCSD(T)": "On restricted Hartree–Fock orbitals, in x2c-TZVPPall, plus MP2's change on going to x2c-QZVPPall with added diffuse functions. Hf to Hg instead have cc-pwCVTZ-PP and cc-pwCVQZ-PP, with core potentials. The valence is correlated, with any shells just under it, and the rest is frozen. It isn't extrapolated to a complete basis.", "thermal_terms": "An ideal gas at 1 bar, of rigid rotors with PBE0-D3(BJ)'s unscaled harmonic vibrations. The entropy of modes under about 100 cm⁻¹ is damped by Grimme's formula. Only one conformer counts, so entropies and free energies of floppy molecules are rough. All the methods share these terms, and the spin–orbit shift.", "charges_and_bond_orders": "Intrinsic charges and spin populations come from the DFT code's own form of intrinsic atomic orbitals, and bond orders are Wiberg–Mayer indices in similar orbitals.", "spin_orbit_coupling": "Only degenerate radicals' first-order lowering is counted, from their PBE0 orbitals, or for a free atom from the DFT code's built-in PBE atom."}, "check_against_measurements": "On 36 measured main-group bond enthalpies (nearly all to H, halogens or alkyls, and none of them to Ga or In), ωB97M-V is off by a mean of 10 kJ/mol (3.1%), and passes the marks that were set beforehand. Its changes between like molecules are 18% off, and 40 of the 40 clear ones have the right sign. The other methods' mean errors are PBE0-D3(BJ) 4.7% on 39, r²SCAN-D4 5.4% on 39, ωB97M(2) 3.3%, CCSD(T) 3.3% on 38. Cases that the two ωB97M functionals were probably fitted to don't count for those.", "check_of_the_search": "Of 139 random reactions that were searched again, with 2.5 times the effort and other random starts, 0 of 263 species and 2 of 32 saddles came out over 4 kJ/mol lower. The largest fall in a barrier was 41 kJ/mol (13%). The reaction enthalpies moved by a mean of 0.1 kJ/mol (0.04%). That leaves out 1 whose repeat hadn't ended.", "products_less_reactants": {"enthalpy_at_298_K_kJ_per_mol": {"ωB97M-V": 245.5, "PBE0-D3(BJ)": 258.3, "r²SCAN-D4": 255.5, "ωB97M(2)": 256.0, "CCSD(T)": 249.1}, "agreement": "The 5 values agree on its sign. They span 13 kJ/mol, or 5% of ωB97M-V's.", "its_parts_kJ_per_mol": {"ωB97M-V electronic energy": 266.7, "spin–orbit shift": -15.4, "PBE0-D3(BJ) zero-point energy": -10.3, "heating to 298 K": 4.5}, "PBE0-D3(BJ)_entropy_at_298_K_J_per_mol_K": 120, "ωB97M-V_Gibbs_energy_at_1_bar_kJ_per_mol": {"298 K": 210, "500 K": 185, "700 K": 161}, "D3(BJ)_dispersion's_part_of_PBE0's_value_kJ_per_mol": 4.7}, "the_broken_bond_in_PBE0-D3(BJ)": {"ligand": "Br", "distances_Å": {"As–Br": 2.345}, "bond_order": 0.95, "relaxed_force_constant_N_per_m": 198, "ligand's_intrinsic_charge_e": -0.25, "ligand's_Bader_charge_e": -0.4, "electronic_energy_to_part_the_unrelaxed_fragments_kJ_per_mol": 279, "their_relaxation_afterwards_kJ_per_mol": {"the rest": 0, "the ligand": 0}}, "ceilings_on_the_rate": {"method": "A rough ceiling, as no path was searched: the equilibrium constant, times the rate at which the two products would rejoin if every collision of hard spheres 5 Å across did so, and at most kT/h. A barrier to rejoining, a change of spin or the need to line up makes the real rate lower, perhaps by powers of ten. It's the forward rate alone, in the high-pressure limit, so a small molecule at a reactor's pressure can be far slower, and a surface far faster. The rates aren't checked against measurements, and an error of 10 kJ/mol changes one 8-fold at 300 °C. The methods share their entropies, whose error can be tenfold too, and isn't in the spread.", "200 °C": {"log10_of_the_rate_per_s": {"ωB97M-V": -11.0, "PBE0-D3(BJ)": -12.4, "r²SCAN-D4": -12.1, "ωB97M(2)": -12.2, "CCSD(T)": -11.4}, "spread_across_methods_in_powers_of_ten": 1.4, "in_ωB97M-V": {"set_by": "the products' parting", "ΔH_kJ_per_mol": 246, "log10_of_the_prefactor_of_exp(−ΔH/RT)_per_s": 16.1}}, "300 °C": {"log10_of_the_rate_per_s": {"ωB97M-V": -6.3, "PBE0-D3(BJ)": -7.5, "r²SCAN-D4": -7.2, "ωB97M(2)": -7.3, "CCSD(T)": -6.7}, "spread_across_methods_in_powers_of_ten": 1.2, "in_ωB97M-V": {"set_by": "the products' parting", "ΔH_kJ_per_mol": 246, "log10_of_the_prefactor_of_exp(−ΔH/RT)_per_s": 16.1}}, "400 °C": {"log10_of_the_rate_per_s": {"ωB97M-V": -3.0, "PBE0-D3(BJ)": -4.0, "r²SCAN-D4": -3.8, "ωB97M(2)": -3.8, "CCSD(T)": -3.3}, "spread_across_methods_in_powers_of_ten": 1.0, "in_ωB97M-V": {"set_by": "the products' parting", "ΔH_kJ_per_mol": 246, "log10_of_the_prefactor_of_exp(−ΔH/RT)_per_s": 16.1}}}, "species": [{"species": "AsH2Br", "name": "bromoarsine", "formula": "H2AsBr", "spin": "singlet", "starts_relaxed": {"by the learned potential": 16, "by DFT, until clearly higher": 3}, "in_PBE0-D3(BJ)": {"bonds_to_the_centre": [{"ligand": "H", "count": 2, "distances_Å": {"As–H": 1.522}, "bond_order": 0.98, "relaxed_force_constant_N_per_m": 279, "ligand's_intrinsic_charge_e": -0.01}, {"ligand": "Br", "count": 1, "distances_Å": {"As–Br": 2.345}, "bond_order": 0.95, "relaxed_force_constant_N_per_m": 198, "ligand's_intrinsic_charge_e": -0.25}], "angles_degrees": {"Br–As–H": [95], "H–As–H": [91]}, "centre's_charge_e": {"intrinsic": 0.26, "Bader": 0.91}, "dipole_moment_D": 1.82, "highest_filled_level_eV": -7.65, "orbital_gap_eV": 5.87, "zero_point_energy_kJ_per_mol": 42.5, "entropy_at_298_K_J_per_mol_K": 280, "strongest_harmonic_infrared_bands_[cm⁻¹,km/mol]": [[295, 18], [723, 18], [996, 13], [2180, 78], [2194, 78]], "atoms_Å": "As 0.000 0.000 0.000; H 1.325 -0.681 -0.313; H 0.721 1.295 0.345; Br -0.100 -0.768 2.213"}}, {"species": "AsH2", "name": "arsenic dihydride", "formula": "H2As", "spin": "doublet", "⟨S²⟩_in_ωB97M-V": 0.753, "starts_relaxed": {"by the learned potential": 8, "by DFT, until clearly higher": 3}, "in_PBE0-D3(BJ)": {"bonds_to_the_centre": [{"ligand": "H", "count": 2, "distances_Å": {"As–H": 1.523}, "bond_order": 1.0, "relaxed_force_constant_N_per_m": 280, "ligand's_intrinsic_charge_e": -0.01}], "angles_degrees": {"H–As–H": [91]}, "centre's_charge_e": {"intrinsic": 0.02, "Bader": 0.55}, "centre's_intrinsic_spin_population": 1.05, "dipole_moment_D": 0.19, "highest_filled_level_eV": -6.86, "orbital_gap_eV": 3.76, "zero_point_energy_kJ_per_mol": 32.2, "entropy_at_298_K_J_per_mol_K": 225, "strongest_harmonic_infrared_bands_[cm⁻¹,km/mol]": [[1001, 18], [2181, 99], [2194, 110]], "atoms_Å": "As 0.000 0.000 0.000; H -0.343 -0.314 1.450; H 1.233 -0.890 0.081"}}, {"species": "Br", "name": "bromine atom", "formula": "Br", "smiles": "[Br]", "spin": "doublet", "⟨S²⟩_in_ωB97M-V": 0.752}], "run_times": ["search over shapes, conformers and spins, with the learned potential OrbMol-v2, 2 runs (3 to 4 atoms): 10 to 11 s each on 4 vCPUs (AMD EPYC).", "PBE0-D3(BJ) relaxations and vibrations, in the DFT code, 3 runs (1 to 4 atoms): 7 to 79 s each on 4 vCPUs (AMD EPYC, Intel Xeon).", "single points in four functionals, with PBE0's charges and bond orders, in the DFT code, 3 runs (1 to 4 atoms): 12 to 37 s each on 4 vCPUs (AMD EPYC, Intel Xeon).", "CCSD(T) in a triple-zeta basis, and MP2 in a quadruple-zeta one, in the DFT code (4 atoms): 11 s on 8 vCPUs (AMD EPYC).", "CCSD(T) in a triple-zeta basis, and MP2 in a quadruple-zeta one, in the DFT code, 2 runs (1 to 3 atoms): 4 to 5 s each on 4 vCPUs (AMD EPYC).", "PBE0-D3(BJ) single points of the two unrelaxed fragments, in the DFT code (3 atoms): 7 s on 4 vCPUs (AMD EPYC)."]}